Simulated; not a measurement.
{"fragment": "SiFI2", "formula": "SiFI2", "face": "tetragonal MoSi₂(112)", "about": "Part of a network of reactions for the thermal atomic layer deposition of MoSi2 on itself. The slab was cut from the crystal at rev-vdW-DF2's lattice (a = 3.215, c = 7.867 Å), and is 8.3 Å thick, with its lowest 57% of atoms held and Si outermost. In rev-vdW-DF2 it had the lowest surface energy of 19 endings of 9 low-index faces that aren't polar, each in its smallest cell, at chemical potentials midway between those of the film's equilibria with its two neighbouring solids. In rev-vdW-DF2's tests of this slab with Cl, CO and an adatom, a finer k-mesh than the energies' moved an energy of adsorption by up to 0.02 eV (1.8%), a wider cell (where the site was the same) by 0.03 eV (2.3%), and more held layers by 0.09 eV (7.4%), where the percentages are of those energies' mean size. Its outer atoms shift off their symmetric places, in patterns that lie within 0.02 eV a cell of one another. The film is taken to be this form of the crystal, though it may grow in another, or be amorphous.", "method": "Plane-wave PAW DFT. rev-vdW-DF2 made the structures and vibrations, from starts that learned potentials proposed, and r²SCAN+rVV10, optB88-vdW and RPBE are single points on those structures. optB88-vdW is close kin to rev-vdW-DF2, so their agreement shows little, and RPBE has no dispersion, so it binds large fragments too weakly. A star marks what is adsorbed. Each fragment is alone in its cell on a clean face, where a film that grows is crowded and rough. Energies are electronic, with no zero-point energy unless they say so. The slab is Mo24Si60, with its lowest 48 atoms held, in a cell of 1.24 nm² by 25 Å, with a dipole correction. Its k-mesh is 2×2 shifted for structures and 3×3 for energies, which are extrapolated from a Gaussian smearing of 0.2 eV. Each energy had a search for lower electronic states. rev-vdW-DF2's also tested for a magnet, and the other methods have spin only where it found one. Free molecules and solids were relaxed in rev-vdW-DF2 too, in cells and meshes of their own, and each method has one cutoff for them and the slab. Atoms count as bonded within 1.22 times the sum of their covalent radii plus 0.1 Å, and hollows of different stacking aren't told apart. Wavenumbers are with the slab held still, so by the reduced mass the stretch of a bond to one of its atoms is too low, by up to about half where that atom is much the lighter.", "search": "The learned potential PET-MAD relaxed 112 starts, which were made by docking it at random sites. It then tried 64 changes to the lowest. Another learned potential relaxed 144 more starts. DFT relaxed 5 of the proposed structures.", "known_errors": ["Against 9 binding energies of H, O and small molecules on Ru, Rh and Ir, derived from measurements, the mean absolute error was 0.33 eV (29% of the mean size) in rev-vdW-DF2, 0.49 (43%) in r²SCAN+rVV10, 0.33 (29%) in optB88-vdW and 0.29 (25%) in RPBE. In rev-vdW-DF2, all of them were too strong. RPBE's error is mostly that of NH₃ and two alkanes, which it binds too weakly or not at all. In rev-vdW-DF2, 7 differences between them of over 0.2 eV (0.61 on average) were 25% off, and 100% had the right sign. So rev-vdW-DF2 missed our pass mark (0.2 eV and 25%, with differences under 50% off and 85% right in sign). Trends between faces are barely tested. No measured case had a halogen, a precursor or a large ligand, or was on Mo or a compound.", "A random 75 early fragments were searched again, about three times as hard and from another seed. In rev-vdW-DF2 that found a state over 0.1 eV lower (3% of a mean formation energy) in 6 of them, by at most 0.8 eV. The larger ones among them had had about 50 to 65 starts on PET-MAD, where later ones have 112."], "first_starts_that_became_something_else_on_PET-MAD": {"SiFI* + I*": 19, "SiI2* + F*": 4, "SiI* + F* + I*": 3, "SiF* + 2 I*": 2, "others": 1}, "formation_energy_eV": {"reaction": "HF(g) + SiH4(g) + 2 HI(g) → SiFI2* + 3.5 H2(g)", "rev-vdW-DF2": -3.93, "r²SCAN+rVV10": -4.1, "optB88-vdW": -3.97, "RPBE": -2.69, "range": "1.41 eV, 38% of their mean size (0.17 eV without RPBE)", "signs": "agree"}, "in_rev-vdW-DF2": {"bonded": "Si to 1 Mo and 2 Si; I to 1 Si (×2)", "bonds_to_the_slab_Å": {"Si2–Mo(s)": [2.45], "Si2–Si(s)": [2.79, 2.85], "I3–Si(s)": [2.85], "I4–Si(s)": [2.76]}, "own_bonds_Å": {"F1–Si2": 1.62, "Si2–I3": 2.63, "Si2–I4": 2.7}, "bader_charge_e": -0.34, "bader_charges_e": {"F1": -0.87, "Si2": 1.24, "I3": -0.35, "I4": -0.36}, "work_function_eV": {"clean": 4.58, "with_it": 4.5}, "d_band_centre_of_the_bonded_atoms_when_clean_eV": -0.28, "largest_move_of_a_slab_atom_Å": 0.34, "wavenumbers_cm-1": "23 27 43 64 83 90 164 174 185 256 321 789", "poses_and_their_eV_above_it_on_the_structures_mesh": [["Si to 1 Mo and 2 Si; I to 1 Si (×2)", 0.0], ["Si to 1 Si", 0.06], ["Si to 1 Si", 0.1]], "structure_Å": "F1 0.00 0.00 2.09; Si2 1.23 -0.77 1.36; I3 3.19 0.24 2.80; I4 0.71 -3.06 2.70; Mo(s) 1.61 -1.07 -1.04; Si(s) 0.81 1.34 -0.51; Si(s) 0.28 -2.99 -0.02; Si(s) 3.73 0.29 0.00"}, "run_times": ["a search for a fragment's poses with the learned potential PET-MAD (88 atoms): 650 s on 16 vCPUs (AMD EPYC).", "relaxations with a learned potential, and not DFT (88 atoms): 21 s on one shared H100.", "rev-vdW-DF2 relaxation of a slab, 6 runs (84 to 88 atoms): 23 to 204 s each on 16 vCPUs (AMD EPYC, Intel Xeon).", "rev-vdW-DF2 single point on a slab, with a search for lower electronic states, 4 runs (84 to 88 atoms): 16 to 186 s each on 16 vCPUs (AMD EPYC).", "r²SCAN+rVV10 single point on a slab, with a search for lower electronic states, 2 runs (84 to 88 atoms): 92 to 129 s each on 16 vCPUs (AMD EPYC).", "optB88-vdW single point on a slab, with a search for lower electronic states, 2 runs (84 to 88 atoms): 29 to 85 s each on 16 vCPUs (AMD EPYC, Intel Xeon).", "RPBE single point on a slab, with a search for lower electronic states, 2 runs (84 to 88 atoms): 27 to 41 s each on 16 vCPUs (AMD EPYC).", "rev-vdW-DF2 force constants of an adsorbate by finite differences in the DFT code (88 atoms): 429 s on 16 vCPUs (AMD EPYC)."]}